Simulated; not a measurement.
{"material": "amorphous SiO₂/largely crystalline HfO₂ with an oxide layer of 75% Sn and 25% Ce", "family": "dipole layers between amorphous silica and largely crystalline hafnia", "design": {"dopant": "Sn", "codopant": "Ce", "share": 25}, "added_cations_1e14_per_cm2": {"Ce": 1.81, "Sn": 5.44}, "method": "Learned potentials made this structure. NEP89 quenched the two films, and PET-MAD relaxed them, and then, with every mass set to 25 u, melted the middle of the stack at 5000 K, held it at 3200 K for 4.5 ps, cooled it to 1400 K in 9 ps and then to 100 K, and relaxed it. r²SCAN at 500 eV (PAW, Γ point, dipole correction) then relaxed it for up to 12 steps, towards 0.12 eV/Å. Atoms tagged 0 stayed where the potentials put them, and those tagged 2 moved as one body. The undoped stacks' and crystalline oxides' values were calculated beforehand in the DFT code, with the same PAW files. A threshold shift is the vacuum step of a blank, which is the same stack with a layer of HfO₂, less this stack's.", "check_against_measurements": "This method missed its check: for six elements, differences between mean shifts were 0.32 V off, where 0.25 was allowed and predicting no change gives 0.44. That supports a large change's direction, and not its size. The other quantities are unchecked. No measured shift was compared for Ce. No measured shift was compared for Sn.", "limits": "There is no silicon channel, gate metal or fixed charge, and the layer was put at the interface by hand. The potentials have no explicit long-range electrostatics. PET-MAD's energies favour large dipoles more than r²SCAN's do, so it probably exaggerates differences between layers. The slab's free faces can set its gap. The melt's height is fixed by an assumed volume for each oxide, which the added thickness mostly repeats.", "note": "This is one small glass. Its step scatters from glass to glass by 0.6 to 1.2 V, depending on the layer, so only the mean of many is a prediction. A state's shares are as the DFT code divides it among the atoms, and another division would give other shares.", "zero_of_the_shifts": "The blank only adds HfO₂ to HfO₂, which should shift nothing, yet its vacuum step lies 0.26 ± 0.05 V from that of the stack with no layer, for an unknown cause. So the zero of these shifts is unsure by about that much, and those from the blank were mostly more negative than the measured ones. This layer's mean shift is negative from the blank and positive from the stack with no layer, so the calculation doesn't show which way it moves a threshold.", "threshold_shift_of_all_cells_V": {"mean": -0.17, "standard_error": 0.061, "cells": 120, "mean_from_the_stack_with_no_layer": 0.108}, "r2SCAN": {"vacuum_step_hafnia_less_silica_eV": -1.68, "slab_gap_eV": 1.871, "highest_filled_state_shares": {"O": 0.94, "Si": 0.0, "Hf": 0.04, "Ce": 0.01, "Sn": 0.0}, "lowest_empty_state_shares": {"O": 0.03, "Si": 0.0, "Hf": 0.0, "Ce": 0.97, "Sn": 0.0}, "threshold_shift_V": 0.054, "largest_force_left_eV_per_angstrom": 0.681, "dopants": {"Ce": {"effective_coordination_number": 4.72, "oxygen_bond_angstrom": 2.218, "share_of_its_oxygens_on_Si": 0.27, "share_of_its_oxygens_on_Hf": 0.36}, "Sn": {"effective_coordination_number": 4.72, "oxygen_bond_angstrom": 2.022, "share_of_its_oxygens_on_Si": 0.48, "share_of_its_oxygens_on_Hf": 0.43}}, "Si_O_Si_bridges": 38, "oxygens_on_one_Si": 21, "O_O_bonds": 0}, "structure_from_the_learned_potentials": {"cell_angstrom": [10.5, 10.5, 30.0], "elements": "O O O Si O Si Si Si O O O O O O Si O Si Si O O O O O O Si O Si O O Si Si Si O Si O O O Si Si O O O O O O O O Si O O O Si O Si O O O O O O Si O Si O Si O Si O Si O Si O O O O O O O Hf O O O O O O Hf Hf Hf O Hf O Hf O O Hf O O O O O O O O O O Hf O O Hf O O O O Hf O Hf Hf O O O O Hf O Hf O O Hf O O O Hf Hf O O Hf Hf Hf Hf O Hf Hf O O Hf O O O Ce O O Sn Sn O Sn O O O Sn O O O Sn O O O Ce Sn O", "tags": "101000111111111001111000110001010101111100111011101011100000001001110000112112112122122211111222121211211222112211112222212112211111212222212221111111111111111111111111", "positions_angstrom": [[5.961, 7.974, 11.73], [4.009, 0.845, 6.087], [3.625, 2.72, 12.714], [4.506, 9.771, 6.202], [3.148, 3.468, 6.554], [2.521, 4.906, 7.15], [3.492, 4.971, 10.127], [8.266, 3.102, 9.22], [5.259, 10.408, 12.561], [2.184, 5.369, 14.174], [8.503, 7.612, 12.936], [8.821, 8.903, 15.955], [2.159, 4.608, 10.966], [2.451, 1.705, 14.786], [5.371, 10.218, 14.219], [4.399, 2.02, 8.447], [7.486, 9.611, 6.393], [5.408, 2.663, 9.513], [2.485, 7.335, 15.812], [3.88, 9.986, 14.738], [7.761, 9.923, 11.941], [7.993, 0.663, 6.252], [10.472, 0.589, 6.636], [8.596, 8.468, 5.979], [6.227, 9.558, 11.548], [6.848, 5.636, 10.941], [9.773, 7.464, 6.535], [3.448, 8.718, 5.49], [9.188, 4.302, 8.664], [2.406, 0.156, 14.366], [3.411, 1.947, 7.149], [8.959, 8.807, 11.972], [0.634, 7.739, 5.645], [8.388, 10.054, 16.988], [2.069, 1.305, 7.807], [10.348, 9.334, 12.59], [2.123, 7.766, 13.081], [4.643, 7.916, 19.086], [2.851, 6.872, 14.237], [6.722, 3.173, 8.705], [2.666, 6.396, 6.442], [0.243, 10.16, 9.032], [9.182, 8.364, 10.422], [4.634, 3.845, 10.281], [7.99, 3.11, 15.84], [9.349, 5.873, 6.462], [5.812, 9.904, 10.053], [1.388, 8.945, 12.218], [1.258, 8.443, 10.628], [8.902, 1.745, 8.53], [5.893, 1.762, 10.768], [9.834, 4.478, 7.175], [4.192, 6.245, 10.855], [7.655, 4.494, 11.827], [8.253, 3.339, 10.817], [1.863, 9.152, 7.331], [10.144, 7.732, 8.111], [6.03, 9.548, 5.62], [9.42, 3.087, 6.37], [0.948, 4.583, 7.324], [9.185, 1.55, 6.93], [3.348, 5.159, 8.508], [5.711, 6.766, 10.663], [7.209, 9.273, 7.956], [2.166, 7.961, 6.216], [6.648, 3.758, 12.899], [0.0, 8.615, 9.498], [8.818, 5.029, 12.779], [1.078, 0.036, 7.692], [4.611, 9.432, 7.799], [5.838, 8.989, 8.754], [5.655, 7.423, 9.142], [0.53, 4.192, 20.928], [3.148, 8.702, 18.74], [1.625, 4.271, 24.457], [0.393, 3.196, 13.386], [8.309, 0.671, 20.403], [4.064, 0.762, 24.507], [9.905, 0.963, 19.1], [8.9, 6.014, 18.854], [1.66, 2.524, 22.5], [8.33, 4.307, 20.698], [1.624, 0.771, 24.454], [6.876, 7.765, 24.458], [0.574, 0.774, 20.878], [5.501, 4.265, 22.984], [0.253, 4.267, 22.982], [8.169, 6.014, 24.082], [0.579, 7.609, 17.452], [7.198, 2.511, 20.35], [4.445, 6.685, 14.283], [2.167, 6.155, 20.502], [5.225, 7.575, 17.572], [4.066, 4.264, 24.508], [5.501, 0.763, 22.985], [9.314, 0.766, 24.51], [4.8, 3.126, 16.209], [1.662, 9.515, 22.5], [6.248, 5.288, 18.524], [9.317, 4.266, 24.507], [6.308, 9.012, 14.574], [0.507, 7.726, 20.65], [9.633, 2.518, 22.692], [3.074, 4.299, 20.639], [2.994, 7.891, 21.104], [8.168, 9.513, 24.083], [9.638, 9.519, 22.694], [4.384, 2.513, 22.694], [7.101, 9.491, 20.346], [1.392, 3.66, 16.496], [6.911, 6.016, 22.498], [9.636, 6.016, 22.688], [3.271, 0.522, 17.368], [4.499, 4.436, 19.107], [5.74, 7.65, 20.46], [9.88, 4.249, 19.316], [8.166, 2.516, 24.084], [4.386, 9.512, 22.692], [6.912, 9.51, 22.501], [6.876, 4.268, 24.454], [1.626, 7.764, 24.451], [1.904, 9.064, 17.083], [1.662, 6.012, 22.495], [9.803, 7.8, 19.028], [1.074, 5.52, 18.793], [4.386, 6.013, 22.691], [0.25, 0.769, 22.984], [5.797, 0.888, 20.818], [3.069, 0.694, 20.403], [5.779, 4.167, 20.78], [1.977, 9.455, 20.451], [1.996, 2.544, 20.429], [9.318, 7.764, 24.504], [9.528, 0.661, 17.145], [0.253, 7.765, 22.979], [5.504, 7.763, 22.984], [2.917, 6.013, 24.08], [2.916, 2.515, 24.083], [4.066, 7.763, 24.508], [7.216, 5.951, 20.219], [2.918, 9.512, 24.082], [6.91, 2.514, 22.502], [6.873, 0.764, 24.454], [1.482, 5.669, 16.773], [2.143, 10.306, 12.771], [0.721, 9.744, 18.766], [3.404, 2.681, 18.748], [5.256, 5.962, 16.228], [5.458, 9.542, 19.089], [1.405, 9.892, 15.38], [4.521, 0.832, 19.026], [2.092, 3.883, 12.824], [8.672, 2.654, 18.893], [2.906, 2.421, 16.612], [6.919, 0.207, 16.769], [0.675, 2.542, 18.933], [10.241, 5.651, 15.784], [6.48, 2.108, 16.443], [8.404, 9.312, 18.514], [5.913, 1.277, 14.442], [7.271, 6.088, 15.428], [7.826, 7.786, 14.726], [3.536, 5.104, 17.265], [6.007, 2.218, 18.56], [3.908, 6.37, 19.426], [9.443, 4.132, 14.651], [5.464, 2.246, 12.621], [8.246, 7.809, 20.524]]}, "structure_after_r2SCAN": {"cell_angstrom": [10.5, 10.5, 30.0], "elements": "O O O Si O Si Si Si O O O O O O Si O Si Si O O O O O O Si O Si O O Si Si Si O Si O O O Si Si O O O O O O O O Si O O O Si O Si O O O O O O Si O Si O Si O Si O Si O Si O O O O O O O Hf O O O O O O Hf Hf Hf O Hf O Hf O O Hf O O O O O O O O O O Hf O O Hf O O O O Hf O Hf Hf O O O O Hf O Hf O O Hf O O O Hf Hf O O Hf Hf Hf Hf O Hf Hf O O Hf O O O Ce O O Sn Sn O Sn O O O Sn O O O Sn O O O Ce Sn O", "tags": "101000111111111001111000110001010101111100111011101011100000001001110000112112112122122211111222121211211222112211112222212112211111212222212221111111111111111111111111", "positions_angstrom": [[6.018, 7.895, 11.726], [4.009, 0.845, 6.087], [3.71, 3.306, 12.95], [4.506, 9.771, 6.202], [3.148, 3.468, 6.554], [2.521, 4.906, 7.15], [3.434, 4.962, 10.125], [8.277, 3.095, 9.225], [5.172, 10.315, 12.56], [1.642, 5.293, 14.032], [8.79, 7.772, 13.032], [8.044, 8.268, 16.292], [2.062, 4.562, 10.873], [2.275, 1.648, 14.451], [5.356, 10.106, 14.241], [4.399, 2.02, 8.447], [7.486, 9.611, 6.393], [5.373, 2.668, 9.525], [1.84, 7.237, 15.62], [3.809, 9.926, 14.693], [7.699, 9.949, 11.928], [7.993, 0.663, 6.252], [10.472, 0.589, 6.636], [8.596, 8.468, 5.979], [6.179, 9.508, 11.575], [6.742, 5.549, 10.882], [9.773, 7.464, 6.535], [3.448, 8.718, 5.49], [9.188, 4.302, 8.664], [2.362, 0.051, 14.161], [3.411, 1.947, 7.149], [8.963, 8.935, 11.928], [0.634, 7.739, 5.645], [7.513, 9.77, 16.704], [2.069, 1.305, 7.807], [10.361, 9.644, 12.295], [1.733, 7.707, 12.934], [3.769, 7.722, 18.694], [2.336, 6.787, 14.096], [6.716, 3.163, 8.76], [2.666, 6.396, 6.442], [0.243, 10.16, 9.032], [9.122, 8.392, 10.391], [4.566, 3.827, 10.288], [7.554, 3.086, 15.839], [9.349, 5.873, 6.462], [5.779, 9.864, 10.074], [1.325, 8.982, 12.024], [1.238, 8.371, 10.491], [8.902, 1.745, 8.53], [5.772, 1.746, 10.796], [9.834, 4.478, 7.175], [4.132, 6.246, 10.835], [7.575, 4.46, 11.783], [8.273, 3.332, 10.818], [1.863, 9.152, 7.331], [10.144, 7.732, 8.111], [6.03, 9.548, 5.62], [9.42, 3.087, 6.37], [0.948, 4.583, 7.324], [9.185, 1.55, 6.93], [3.348, 5.159, 8.508], [5.66, 6.738, 10.634], [7.209, 9.273, 7.956], [2.166, 7.961, 6.216], [6.69, 3.605, 12.871], [-0.052, 8.617, 9.466], [8.639, 5.136, 12.769], [1.078, 0.036, 7.692], [4.611, 9.432, 7.799], [5.838, 8.989, 8.754], [5.655, 7.423, 9.142], [-0.481, 4.018, 20.504], [2.354, 8.652, 18.42], [0.585, 4.072, 24.051], [0.12, 3.023, 12.988], [7.365, 0.544, 20.162], [3.024, 0.563, 24.101], [8.955, 0.747, 18.724], [7.966, 5.824, 18.409], [0.62, 2.326, 22.094], [7.37, 4.11, 20.257], [0.584, 0.572, 24.047], [5.837, 7.567, 24.052], [-0.416, 0.557, 20.472], [4.462, 4.066, 22.578], [-0.786, 4.069, 22.576], [7.13, 5.816, 23.676], [-0.042, 7.435, 17.2], [6.26, 2.305, 20.005], [3.923, 6.619, 14.157], [1.101, 5.981, 20.071], [4.418, 7.32, 17.242], [3.027, 4.065, 24.102], [4.461, 0.565, 22.579], [8.275, 0.568, 24.103], [4.346, 3.057, 16.018], [0.622, 9.317, 22.093], [5.322, 5.075, 18.207], [8.278, 4.067, 24.101], [6.408, 8.891, 14.301], [-0.509, 7.551, 20.117], [8.593, 2.32, 22.286], [2.062, 4.16, 20.287], [1.94, 7.668, 20.715], [7.128, 9.315, 23.677], [8.598, 9.32, 22.288], [3.345, 2.315, 22.288], [6.194, 9.347, 20.012], [0.518, 3.478, 15.933], [5.872, 5.818, 22.092], [8.596, 5.818, 22.282], [2.445, 0.471, 17.008], [3.516, 4.318, 18.817], [4.718, 7.412, 20.121], [8.93, 4.034, 18.848], [7.127, 2.317, 23.678], [3.347, 9.314, 22.285], [5.873, 9.312, 22.094], [5.836, 4.069, 24.048], [0.586, 7.566, 24.045], [1.201, 9.02, 16.755], [0.623, 5.814, 22.089], [8.826, 7.612, 18.426], [0.133, 5.204, 18.321], [3.347, 5.815, 22.285], [-0.789, 0.571, 22.578], [4.796, 0.682, 20.46], [2.097, 0.508, 20.028], [4.79, 3.961, 20.417], [0.991, 9.269, 20.053], [1.044, 2.365, 20.03], [8.278, 7.565, 24.098], [8.617, 0.417, 16.678], [-0.786, 7.566, 22.573], [4.465, 7.564, 22.578], [1.878, 5.814, 23.674], [1.877, 2.317, 23.677], [3.027, 7.564, 24.102], [6.298, 5.778, 19.862], [1.878, 9.314, 23.676], [5.87, 2.316, 22.095], [5.834, 0.566, 24.048], [0.691, 5.587, 16.37], [2.29, 10.204, 12.54], [-0.113, 9.672, 18.289], [2.587, 2.51, 18.478], [4.684, 5.637, 15.94], [4.648, 9.344, 18.697], [1.164, 9.794, 14.943], [3.61, 0.595, 18.678], [1.86, 3.778, 12.688], [7.719, 2.404, 18.489], [2.3, 2.525, 16.272], [6.063, -0.08, 16.339], [-0.245, 2.333, 18.518], [9.462, 5.648, 15.347], [6.019, 2.008, 16.324], [7.564, 9.365, 18.334], [5.769, 1.26, 14.327], [6.584, 5.827, 15.078], [7.697, 7.298, 14.546], [2.613, 4.633, 16.84], [5.217, 1.837, 18.241], [2.832, 6.226, 18.906], [9.096, 3.717, 14.412], [5.275, 2.271, 12.609], [7.267, 7.614, 20.055]]}, "run_times": ["melt and quench of 2 cells with the learned potential PET-MAD, 64 runs (168 atoms): 2,030 to 7,468 s each on 4 vCPUs (AMD EPYC, Intel Xeon).", "r²SCAN relaxation, 128 runs (168 atoms): 374 to 7,427 s each on 16 vCPUs (AMD EPYC, Intel Xeon).", "HSE06 single point, 3 runs (168 atoms): 549 to 1,929 s each on 16 vCPUs (AMD EPYC, Intel Xeon)."]}